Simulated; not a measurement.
{"formula": "Bi6FeP2O14F2", "space_group": "C2/c", "property": "effective masses", "method": {"name": "r²SCAN+U without spin–orbit coupling or phonons, as the bare bands' conductivity masses, averaged over each edge's carriers at 300 K", "program": "The DFT code and BoltzTraP2 26.3.1"}, "notes": ["A carrier's mass is the harmonic mean over directions.", "The distance to the next band is the least at one k-point, among the states within 0.1 eV of the edge.", "The masses are averaged over magnetic domains.", "Spin–orbit coupling on its heavy atoms can change the masses markedly.", "The moments are held in their order, which a real crystal may have lost at 300 K. Another order, even of nearly the same energy, can halve or double a heavy mass.", "Values are capped at 50 mₑ. A heavier mass is only rough, and the interpolation's noise can make it far too light.", "These masses can depend strongly on the U, and with the same U two codes differed by a quarter in one of our tests. Real carriers in such a crystal may hop as small polarons, which are left out.", "The remaining notes are on the crystal's structure and ground state.", "In our tests on oxides, the gap in r²SCAN with a U missed measured ones by 0.5 eV on average, and was about as often too wide as too narrow.", "With spin–orbit coupling a gap in r²SCAN+U is usually too narrow, so it needn't be nearer the real one than the gap without.", "r²SCAN+U can choose the wrong magnetic order, or give one to a crystal that really has none."], "caution": "Some of these results are doubtful; see the notes after them.", "structure": {"cell": {"a": 16.78, "b": 5.58, "c": 16.849, "beta": 108.42}, "sites": [["Bi", "8f", 0.064, 0.6046, 0.1697], ["Bi", "8f", 0.103, 0.0736, 0.324], ["Bi", "8f", 0.2035, 0.0599, 0.1698], ["Fe", "4a", 0, 0, 0], ["P", "8f", 0.1277, 0.4793, -0.0046], ["O", "4e", 0, 0.2949, 0.25], ["O", "4e", 0, 0.8135, 0.25], ["O", "8f", 0.0691, -0.0339, 0.1159], ["O", "8f", 0.0913, 0.2414, 0.9579], ["O", "8f", 0.0712, 0.3099, 0.4605], ["O", "8f", 0.1675, 0.1967, 0.7593], ["O", "8f", 0.1698, 0.295, 0.2548], ["O", "8f", 0.1658, 0.4771, 0.0906], ["F", "8f", 0.2069, 0.4822, 0.4636]], "relaxed_in": "r²SCAN+U (U = 2.5 eV on Fe)", "starting_structure": "a calculated one from the Materials Project"}, "values": {"electron_mass_mₑ": 0.57, "electron_masses_by_direction_mₑ": {"along b": 0.44, "at 4° from a": 0.45, "at 4° from the normal to the ab plane": 1.3}, "electron_density_of_states_mass_mₑ": 0.62, "effective_density_of_conduction_states_at_300_K_per_cm3": 1.2e+19, "distance_to_the_next_conduction_band_of_its_spin_eV": 0.03, "hole_mass_mₑ": "over 50", "hole_masses_by_direction_mₑ": {"along a": "over 50", "along b": "over 50", "normal to the ab plane": "over 50"}, "hole_density_of_states_mass_mₑ": 21, "effective_density_of_valence_states_at_300_K_per_cm3": 2.4e+21, "distance_to_the_next_valence_band_of_its_spin_eV": 0.0}, "ground_state": {"method": "r²SCAN+U", "program": "dft", "energy_above_hull_meV_per_atom": 67, "magnetic_order": "antiferromagnetic"}, "notes_on_the_results": {"notes": ["Holes: 2400 mₑ along a, 16000 along b and 55000 normal to the ab plane, with a harmonic mean of 6100. Their density-of-states mass, with all bands and valleys, is 20.7 mₑ. Two bands of one spin meet at the edge, to within 5 meV.", "The magnetic cell is twice as large as the crystal's primitive cell. That folds the bands, so the next band can be the same one, brought from another wavevector.", "The remaining notes are on the crystal's structure and ground state.", "The crystal's relaxation moved far from the starting structure.", "The ground state's band edges weren't searched for again with spin–orbit coupling, so its gap with that may be too wide."], "on_the_method": {"known_error": "We have no test on magnets or on bands as narrow as its holes', whose masses depend strongly on the functional and the U, and whose real carriers often hop as small polarons."}}, "run_times": {"this_property": ["r²SCAN+U single point with band energies, 9 runs (100 atoms, 40 k-points, spin-polarised): from 3.9 min (bands at 7 k-points) to 51 min (bands at 160 k-points) on 16 vCPUs, summing to 1.8 h.", "BoltzTraP2, band interpolation and Boltzmann transport (100 atoms, 8 bands, 383 irreducible k-points): 11 s on 4 vCPUs (Intel Xeon).", "Together these used 29 vCPU-hours."]}}